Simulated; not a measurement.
{"formula": "Rh2MnSn", "space_group": "Fm-3m", "property": "vacancy", "of": {"defect": "Rh vacancy", "charge": 0}, "method": {"name": "r²SCAN supercell, relaxed in a fixed cell", "program": "dft", "known_error": "In 25 pure metals the vacancy's energy was 0.3 eV from the measured one on average and up to 1.1 eV off; no alloy or metallic compound was checked, and of magnetic compounds only two oxides, whose O vacancies were 0.3 and 0.9 eV too high."}, "notes": ["It is in a ferromagnetic supercell of 64 atoms that repeats every 10.8 Å.", "In the compound the chemical potential of Rh is at most its element's, and wherever it is lower, the vacancy costs less by as much.", "The values leave out spin–orbit coupling.", "The remaining notes are on the crystal's structure and ground state.", "r²SCAN can give a metal moments that are too large, or that the real one lacks, and can choose the wrong order."], "values": {"formation_energy_with_its_atom_put_in_its_element_eV": 0.93, "the_same_with_no_atom_moved_eV": 1.23, "element_as": "fcc Rh (space group Fm-3m)", "change_of_net_moment_muB": -2.5}, "structure": {"cell": {"a": 6.253}, "sites": [["Rh", "8c", 0.25, 0.25, 0.25], ["Mn", "4a", 0, 0, 0], ["Sn", "4b", 0.5, 0.5, 0.5]], "relaxed_in": "r²SCAN", "starting_structure": "a measured one from the Crystallography Open Database"}, "ground_state": {"method": "r²SCAN", "program": "dft", "energy_above_hull_meV_per_atom": 0, "magnetic_order": "ferromagnetic"}, "notes_on_the_results": {"notes": ["Relaxing moves the nearest atoms: 4 Mn by 0.06 Å inwards; 4 Sn by 0.12 Å inwards; 6 Rh by 0.04 Å outwards.", "A learned potential (PET-OMat) gave DFT its first guess, and found no other low minimum by pushing the atoms around this vacancy."]}, "run_times": {"this_property": ["The learned potential PET-OMat, relaxations of a supercell with a vacancy (63 atoms, 1 defect position): 20 s on 16 vCPUs (AMD EPYC).", "r²SCAN relaxation in a fixed cell (63 atoms, 3×3×3 k-mesh, spin-polarised, 4 steps): 1.9 min on 16 vCPUs (AMD EPYC).", "r²SCAN relaxation in a fixed cell (64 atoms, 3×3×3 k-mesh, spin-polarised, 4 steps): 4.1 min on 4 vCPUs (Intel Xeon 6975P-C).", "r²SCAN single point, 3 runs (spin-polarised): from 10 s (4 atoms, 432 k-points) to 2.6 min (63 atoms, 3×3×3 k-mesh) on 4 vCPUs (Intel Xeon), summing to 3.0 min.", "r²SCAN single point (63 atoms, 6×6×6 k-mesh, spin-polarised): 9 s on one H100 GPU.", "Together these used 64 vCPU-minutes and 9 s of an H100.", "Its runs, timed or not, include those on the perfect crystal, but not any shared ones behind its element's energy."]}}